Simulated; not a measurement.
{"formula": "Sr2Cu4Zn3Ga", "space_group": "P-4m2", "property": "electric field gradients and quadrupole couplings", "method": {"name": "r²SCAN", "program": "dft", "known_error": "In our tests on 74 crystals, 83 quadrupole couplings of various elements lay typically 10% from the measured ones, and within 25% four times in five, though small ones can be far off."}, "notes": ["The gradients are for atoms at rest. Vzz is the tensor's principal value of largest size. A coupling is the size of eQVzz/h, for the isotope's tabulated quadrupole moment Q (Stone, IAEA, INDC(NDS)-0833, 2021). A site's number counts its element's sites in the structure's order."], "caution": "Some of these results are doubtful; see the notes after them.", "values": {"sites": {"Sr": {"Vzz_1e21_V_per_m2": -0.58, "asymmetry": 0.28, "isotope": "87Sr", "quadrupole_coupling_size_MHz": 4.29, "highest_NQR_line_MHz": 0.71}, "Cu1": {"Vzz_1e21_V_per_m2": 4.28, "asymmetry": 0.0, "Vzz_axis": "along c", "isotope": "63Cu", "quadrupole_coupling_size_MHz": 22.7, "highest_NQR_line_MHz": 11.4}, "Cu2": {"Vzz_1e21_V_per_m2": 3.93, "asymmetry": 0.0, "Vzz_axis": "along c", "isotope": "63Cu", "quadrupole_coupling_size_MHz": 20.9, "highest_NQR_line_MHz": 10.5}, "Cu3": {"Vzz_1e21_V_per_m2": 1.75, "asymmetry": 0.01, "Vzz_axis": "at right angles to c", "isotope": "63Cu", "quadrupole_coupling_size_MHz": 9.29, "highest_NQR_line_MHz": 4.64}, "Zn1": {"Vzz_1e21_V_per_m2": 3.4, "asymmetry": 0.0, "isotope": "67Zn", "quadrupole_coupling_size_MHz": 10.0, "highest_NQR_line_MHz": 3.0}, "Zn2": {"Vzz_1e21_V_per_m2": -1.21, "asymmetry": 0.19, "isotope": "67Zn", "quadrupole_coupling_size_MHz": 3.56, "highest_NQR_line_MHz": 1.06}, "Ga": {"Vzz_1e21_V_per_m2": -0.43, "asymmetry": 0.0, "isotope": "69Ga", "quadrupole_coupling_size_MHz": 1.78, "highest_NQR_line_MHz": 0.892}}}, "structure": {"cell": {"a": 4.378, "c": 9.755}, "sites": [["Sr", "2g", 0, 0.5, 0.2441], ["Cu", "1a", 0, 0, 0], ["Cu", "1b", 0.5, 0.5, 0], ["Cu", "2g", 0, 0.5, 0.6233], ["Zn", "1c", 0.5, 0.5, 0.5], ["Zn", "2g", 0, 0.5, 0.8823], ["Ga", "1d", 0, 0, 0.5]], "relaxed_in": "r²SCAN", "starting_structure": "a calculated one from the Alexandria database"}, "ground_state": {"method": "r²SCAN", "program": "dft", "energy_above_hull_meV_per_atom": 65, "magnetic_order": "none"}, "notes_on_the_results": {"notes": ["By Löwdin's projections, Cu1's d orbitals hold 9.81 electrons, and dxy + dx²−y² − (dxz + dyz)/2 − dz² is −0.01, with z along the axis of Vzz; Cu2's d orbitals hold 9.81 electrons, and dxy + dx²−y² − (dxz + dyz)/2 − dz² is −0.01, with z along the axis of Vzz; Cu3's d orbitals hold 9.76 electrons, and dxy + dx²−y² − (dxz + dyz)/2 − dz² is −0.01, with z along the axis of Vzz. These counts move charge from anions to cations, so they compare only between sites with like neighbours, and to about 0.03 electron. A positive imbalance makes Vzz more positive, but uneven p orbitals, which aren't counted, often outweigh it.", "At Sr, Zn1, Zn2 and Ga, a coarser mesh of k-points may change the gradient by up to a quarter, or by 0.04 × 10²¹ V/m² where it is small."]}, "run_times": {"this_property": ["r²SCAN single point with electric field gradients, 2 runs (10 atoms): 24 s (1,024 k-points) and 39 s (2,028 k-points) on 16 vCPUs (AMD EPYC).", "r²SCAN single point (10 atoms, 486 k-points): 52 s on 4 vCPUs (AMD EPYC).", "Together these used 20 vCPU-minutes."]}}